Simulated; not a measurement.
{"formula": "VCrIr6", "space_group": "P-6m2", "property": "orbital make-up of the electronic states", "method": {"name": "r²SCAN, with Löwdin's projections of the states", "program": "our DFT code", "known_error": "In our tests on 61 crystals, our DFT code and VASP agreed within 0.05 eV on a centre and 1 point on a share nine times in ten, but another choice of orbitals often changes a share by 10 to 60% of itself, and typically moves a centre by 0.1 eV, or by 0.3 for an early metal's d and 0.7 for a metal's p."}, "notes": ["Our DFT code projects the states on free atoms' orbitals, made orthogonal by Löwdin's method, and our own script averages over energy, so counts and shares are approximate.", "A shell's centre is the mean energy of the middle 80% of its filled states, over all its element's atoms, and its marks are the means around their 10% and 90% points. Its count includes its share of the bonds, so a formally empty shell has one too.", "Energies are from the Fermi level, and states are counted down to −12 eV, or −17 for V 3d and Cr 3d. A shell may have gaps between its marks, so its centre is a mean and needn't be a level. Weight in a distant band can pull a mark far out, and the centre too.", "Densities of states are of both spins, and are converged to about 5%, except beside narrow peaks and in dips. Those at the Fermi level are averaged over about 0.1 eV, so beside a steep edge they take in its tail.", "The rest of the states lies in shells that aren't named, such as most elements' outer s, or in no orbital, as between the atoms. Most metals' empty p shells aren't projected on, so their neighbours' counts and shares take in part of that weight.", "These states are calculated without spin–orbit coupling, which would split Ir 5d.", "The remaining notes are on the crystal's structure and ground state.", "r²SCAN puts the magnetic metals Cr, Fe and Co too low in energy beside many of their compounds, so one that has been made can seem unstable, most of all where that element is among its competing phases.", "r²SCAN can give a metal moments that are too large, or that the real one lacks, and can choose the wrong order."], "values": {"filled_shells": {"V 3d": {"electrons_per_atom": 3.9, "centre_eV": -2.62, "lower_mark_eV": -6.1, "upper_mark_eV": -0.8}, "Cr 3d": {"electrons_per_atom": 5.1, "centre_eV": -2.61, "lower_mark_eV": -6.0, "upper_mark_eV": -0.7}, "Ir 5d": {"electrons_per_atom": 7.8, "centre_eV": -3.95, "lower_mark_eV": -6.6, "upper_mark_eV": -1.2}}, "states_at_the_fermi_level_per_eV_per_atom": 0.57, "mean_states_per_eV_per_atom_in_ranges_from_the_fermi_level": {"−1.5 to 0 eV": 0.85, "−0.3 to 0 eV": 0.56, "0 to 0.3 eV": 0.62, "0 to 1.5 eV": 1.05}, "shares_at_the_fermi_level_percent": {"Ir 5d": 62, "Cr 3d": 20, "V 3d": 10, "the rest": 8}, "states_at_the_fermi_level_per_eV_per_atom_of_its_element": {"V 3d": 0.46, "Cr 3d": 0.9, "Ir 5d": 0.48}}, "structure": {"cell": {"a": 5.422, "c": 4.314}, "sites": [["V", "1a", 0, 0, 0], ["Cr", "1d", "1/3", "2/3", 0.5], ["Ir", "3j", 0.4975, 0.5025, 0], ["Ir", "3k", 0.8339, 0.1661, 0.5]], "relaxed_in": "r²SCAN", "starting_structure": "a calculated one from the Open Quantum Materials Database"}, "ground_state": {"method": "r²SCAN", "program": "our DFT code", "energy_above_hull_meV_per_atom": 25, "magnetic_order": "antiferromagnetic"}, "notes_on_the_results": {"notes": ["Within 1.5 eV of the Fermi level the density of states, per eV and atom and averaged over about 0.1 eV, is highest (1.42) at the upper end of that range. Within 1.5 eV of the Fermi level it is lowest (0.50) at −0.45 eV."]}, "run_times": {"this_property": ["Our DFT code, r²SCAN single point with density of states (16 atoms, 256 k-points, 1,568-point k-mesh for the density of states, spin-polarised): 69 s on 16 vCPUs (AMD EPYC)."]}}